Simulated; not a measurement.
{"formula": "Cs2UO4", "space_group": "I4/mmm", "property": "Seebeck coefficient against doping and temperature", "of": {"carriers": "electrons"}, "method": {"name": "Boltzmann equation at a constant relaxation time, on HSE06's bands with spin–orbit coupling, as our own script fitted them to its levels and r²SCAN's", "program": "The DFT code and BoltzTraP2 26.3.1", "known_error": "In our only tests with gaps over 1 eV in r²SCAN, on three oxides and TiCoSb, whose gaps reach 2.2 eV, it fell short of all 14 measured coefficients, typically by a third."}, "notes": ["BoltzTraP2 interpolated the bands from 87 k-points that symmetry leaves distinct, and misses further points near the edges by about 1 meV.", "Each mass is that of one parabolic band with as many electrons and the same conductivity or Seebeck coefficient.", "While one sign of carrier conducts, the coefficient depends on how the relaxation time changes with energy, and not on its length. The second set of values has scattering in proportion to the density of states, which in doped crystals missed measurements by more, nearly always falling short, and sometimes had the wrong sign.", "The highest power factor is sought among the dopings of 10¹⁷ to 10²¹ per cm³ that give the coefficient the carriers' own sign, and leave the Fermi level within 0.5 eV of the gap.", "Doping only moves the Fermi level in the static crystal's bands, which is crude at 10²¹ per cm³. Phonon drag and polarons are left out, and whether the crystal can be so doped or so heated isn't calculated.", "The remaining notes are on the crystal's structure and ground state.", "Where empty 5f levels set the gap, that in r²SCAN can be far narrower than a hybrid functional's, and we haven't tested it against measurement.", "With spin–orbit coupling a gap in r²SCAN is usually too narrow, so it needn't be nearer the real one than the gap without."], "caution": "Some of these results are doubtful; see the notes after them.", "structure": {"cell": {"a": 4.404, "c": 14.974}, "sites": [["Cs", "4e", 0, 0, 0.3445], ["U", "2a", 0, 0, 0], ["O", "4c", 0, 0.5, 0], ["O", "4e", 0, 0, 0.1284]], "relaxed_in": "r²SCAN", "starting_structure": "a calculated one from the Materials Project"}, "values": {"net_doping_per_cm3": [1e+18, 1e+19, 1e+20, 1e+21], "seebeck_coefficient_microvolt_per_K": {"300 K": [-612, -414, -215, -43], "600 K": [-680, -481, -284, -110], "900 K": [-741, -542, -346, -165]}, "seebeck_coefficient_with_scattering_by_density_of_states_microvolt_per_K": {"300 K": [-602, -403, -204, 1], "600 K": [-647, -448, -249, -46], "900 K": [-690, -492, -294, -100]}, "seebeck_coefficient_by_axis_microvolt_per_K": {"a": {"300 K": [-612, -414, -215, -43], "600 K": [-679, -481, -284, -109], "900 K": [-740, -542, -346, -165]}, "c": {"300 K": [-602, -405, -218, -237], "600 K": [-849, -651, -458, -268], "900 K": [-863, -665, -466, -257]}}, "conductivity_over_relaxation_time_1e18_per_ohm_m_s": {"300 K": [0.015, 0.15, 1.5, 11], "600 K": [0.012, 0.12, 1.2, 8.5], "900 K": [0.0083, 0.083, 0.81, 6.5]}, "conductivity_over_relaxation_time_by_axis_1e18_per_ohm_m_s": {"a": {"300 K": [0.022, 0.22, 2.2, 16], "600 K": [0.018, 0.18, 1.7, 13], "900 K": [0.012, 0.12, 1.2, 9.8]}, "c": {"300 K": [4.1e-06, 4.1e-05, 0.00038, 0.0059], "600 K": [6.7e-06, 6.8e-05, 0.0007, 0.011], "900 K": [9.7e-06, 9.7e-05, 0.00099, 0.011]}}, "fermi_level_above_the_conduction_band_bottom_eV": {"300 K": [-0.13, -0.07, -0.01, 0.13], "600 K": [-0.31, -0.19, -0.07, 0.09], "900 K": [-0.52, -0.34, -0.16, 0.04]}, "conductivity_mass_in_electron_masses": {"300 K": [1.9, 1.9, 1.9, 2.6], "600 K": [2.4, 2.4, 2.4, 3.3], "900 K": [3.4, 3.4, 3.5, 4.3]}, "seebeck_mass_in_electron_masses": {"300 K": [2.5, 2.5, 2.3, 1.4], "600 K": [2.1, 2.1, 2.1, 2.0], "900 K": [2.3, 2.3, 2.3, 2.3]}, "highest_power_factor_over_relaxation_time_1e10_W_per_m_K2_s": {"300 K": 7.1, "600 K": 12, "900 K": 18}, "doping_at_that_power_factor_per_cm3": {"300 K": 2e+20, "600 K": 4e+20, "900 K": 9e+20}, "seebeck_coefficient_at_that_power_factor_microvolt_per_K": {"300 K": -175, "600 K": -177, "900 K": -170}, "gap_of_these_bands_eV": 3.0}, "ground_state": {"method": "r²SCAN", "program": "dft", "energy_above_hull_meV_per_atom": 0, "magnetic_order": "none"}, "notes_on_the_results": {"notes": ["The bands are r²SCAN's, corrected by a fit to HSE06's own levels at 43 k-points. Near the edges the fit misses a point that is left out of it by about 6 meV, on average.", "The bands have a gap of 3.00 eV, against a gap of 1.54 eV in r²SCAN with spin–orbit coupling. HSE06 places f bands only roughly, so these results would be unreliable if the narrow f bands of U lay near a band edge, which this calculation doesn't tell.", "Within 0.3 eV of their bottom, the conduction bands have minima at the zone-boundary point k = (0.5, 0.5, 0) (one valley) and at the zone-boundary point k = (0.5, 0.5, 0) (one valley, 0.19 eV higher). Here k is in the reciprocal axes of the conventional cell. Valleys with a barrier of under 15 meV between them count as one.", "The values without an axis are for grains of all orientations side by side. It can conduct under 5% as well along c as it does at best, so the coefficient there is of little use."]}, "run_times": {"this_property": ["r²SCAN+SOC single point with band energies, 2 runs (7 atoms, 75 k-points): 10 s (bands at 38 k-points) and 13 s (bands at 76 k-points) on 16 vCPUs (AMD EPYC).", "r²SCAN+SOC single point with band energies, 2 runs (7 atoms, 75 k-points): 12 s (bands at 12 k-points) and 12 s (bands at 13 k-points) on 4 vCPUs (AMD EPYC).", "Gaussian-process model of a hybrid's correction to the bands, 3 runs: 1 s each on 4 vCPUs, summing to 3 s.", "HSE06+SOC single point with band energies, 2 runs (7 atoms, 75 k-points, light settings): 5.6 min (bands at 13 k-points) and 8.0 min (bands at 18 k-points) on 16 vCPUs (AMD EPYC).", "BoltzTraP2, band interpolation and Boltzmann transport (7 atoms, 7 bands, 87 irreducible k-points): 4 s on 4 vCPUs (Intel Xeon).", "BoltzTraP2, band interpolation and search for valleys (7 atoms, 7 bands, 87 irreducible k-points): 2 s on 4 vCPUs (Intel Xeon).", "Together these used 3.8 vCPU-hours."]}}